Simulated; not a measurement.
{"formula": "RhRuF6", "space_group": "R-3", "property": "effective masses", "method": {"name": "r²SCAN without spin–orbit coupling or phonons, as the bare bands' conductivity masses, averaged over each edge's carriers at 300 K", "program": "The DFT code and BoltzTraP2 26.3.1", "known_error": "We have no test on magnets or on bands as narrow as its electrons' and holes', whose masses depend strongly on the functional, and whose real carriers often hop as small polarons."}, "notes": ["A carrier's mass is the harmonic mean over directions.", "The distance to the next band is the least at one k-point, among the states within 0.1 eV of the edge.", "The masses are averaged over magnetic domains.", "The moments are held in their order, which a real crystal may have lost at 300 K. Another order, even of nearly the same energy, can halve or double a heavy mass.", "Values are capped at 50 mₑ. A heavier mass is only rough, and the interpolation's noise can make it far too light.", "The remaining notes are on the crystal's structure and ground state.", "r²SCAN can choose the wrong magnetic order, or give one to a crystal that really has none."], "caution": "Some of these results are doubtful; see the notes after them.", "values": {"electron_mass_mₑ": 30, "electron_masses_by_direction_mₑ": {"in the ab plane": 24, "along c": "over 50"}, "electron_density_of_states_mass_mₑ": 19, "effective_density_of_conduction_states_at_300_K_per_cm3": 2e+21, "distance_to_the_next_conduction_band_of_its_spin_eV": 0.38, "hole_mass_mₑ": 4.8, "hole_masses_by_direction_mₑ": {"in the ab plane": 6.0, "along c": 3.4}, "hole_density_of_states_mass_mₑ": 8.4, "effective_density_of_valence_states_at_300_K_per_cm3": 6.1e+20, "distance_to_the_next_valence_band_of_its_spin_eV": 0.0}, "structure": {"cell": {"a": 4.935, "c": 13.653}, "sites": [["Rh", "3a", 0, 0, 0], ["Ru", "3b", 0, 0, 0.5], ["F", "18f", 0.0048, 0.3414, 0.2508]], "relaxed_in": "r²SCAN", "starting_structure": "a calculated one from the Open Quantum Materials Database"}, "ground_state": {"method": "r²SCAN", "program": "dft", "energy_above_hull_meV_per_atom": 0, "magnetic_order": "antiferromagnetic", "kind_of_order_is_decided_in_this_method": false}, "notes_on_the_results": {"notes": ["Electrons: 23.6 mₑ in the ab plane and 60 along c, with a harmonic mean of 29.6. Their density-of-states mass, with all bands and valleys, is 18.6 mₑ. At the edge's own wavevector, the next band of its spin lies 0.84 eV higher. Among the states within 0.1 eV of the edge, that vertical distance falls to about 0.38 eV.", "The gap of these bands, 0.77 eV, is well under HSE06's, 2.53, so their edges may be other states than the real ones, or have other shapes.", "The magnetic cell is twice as large as the crystal's primitive cell. That folds the bands, so the next band can be the same one, brought from another wavevector.", "The remaining notes are on the crystal's structure and ground state.", "The magnetic order is undecided, since the lowest states are too close to rank with confidence.", "Without a U, the gap in r²SCAN of a compound with moments on an open d shell can be several times too narrow.", "The ground state leaves out spin–orbit coupling, which is strong on Ru, and can change or remove the moments, and with them the order and any gap."]}, "run_times": {"this_property": ["r²SCAN single point with band energies, 5 runs (16 atoms, 216 k-points, spin-polarised): from 31 s (bands at 141 k-points) to 39 s (bands at 320 k-points) on 16 vCPUs (AMD EPYC), summing to 2.9 min.", "BoltzTraP2, band interpolation and Boltzmann transport (16 atoms, 10 bands, 690 irreducible k-points): 19 s on 4 vCPUs (AMD EPYC).", "Together these used 48 vCPU-minutes."]}}